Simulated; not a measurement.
{"what": "Modifying a surface, as before an etch: added Cl, on bare Rh(100)", "coverage": "8 Cl atoms in the cell, which is 7.0 per nm², or 1/2 for each (1×1) cell of the unreconstructed face", "series": "The coverage changes, through 1, 4, 8, 12, 16 and 24 in the cell.", "method": "Plane-wave PAW DFT in our DFT code, with a smooth cutoff centred on 570 eV, a Γ-centred 3×3 mesh, a dipole correction, and Gaussian smearing of 0.2 eV, extrapolated to zero. Slabs and gases were relaxed in r²SCAN+rVV10. RPBE and rev-vdW-DF2 are single points on the r²SCAN+rVV10 structures and lattice, and of those only rev-vdW-DF2 has dispersion. The cell keeps the untreated lattice, so a modified layer can be strained. Energies have no zero-point, thermal or spin–orbit terms, and none is a barrier. Each slab's energy had a search for lower electronic states, spin-polarised ones included. Each gas is the lowest of a few shapes, in each functional's own lowest spin, which needn't be the measured ground state.", "starting_surface": "Rh₈₀, over 114.8 Å². The slab was cut from the bulk crystal, with 5 atomic layers. The lowest 2 are held at the bulk's places.", "search": "Basin hopping with short anneals, on the learned potentials PET-MAD-XS and PET-MAD-S (1.6), which have no spin, tried 17,704 structures, with the added atoms on the surface, in its bonds and beneath it. The lowest structures with other added elements were also tried here, first on a learned potential. The surface's own atoms could move, but none was added or lost. A structure didn't count if a molecule had come off, if two like added atoms had bonded, if one lay among the held atoms, or if it stood over 6 Å above the starting top. DFT calculated 16 of them and relaxed 3, with PET-MAD-S choosing the optimiser's steps. DFT ranked them without spin, apart from the few that had a search for lower states, and then tried 7 of the others again with spin. The lowest in this cell needn't be the real surface's form, nor one that it can reach.", "known_errors": "This kind's check against measurements passed for structures, and missed for energies and levels. In r²SCAN+rVV10, 25 bond lengths of adatoms on metals, Si and Ge were off by a mean 1.3% (0.03 Å), and the commonest site was right in all 30 layers, though for I on Ni(100) the lowest structure was a rebuilt one, and not the measured overlayer. It overbound H, O, Cl and I on metals by a mean 12% of the bond to the free atom (0.41 eV in 14 cases, against a mark of 8%), and by 28% in the four with a halogen. On those 14, rev-vdW-DF2 erred by 12% and RPBE by 5%. They take the lowest calculated coverage, which can be below the measured one. In r²SCAN+rVV10, eight changes of a work function, ionisation energy or electron affinity were off by a mean 38% (0.51 eV, against a mark of 25%), and 11 of 12 measured signs were right. The largest error was 87% (2.6 eV), for O on diamond, where the search found a rebuilt layer that the real surface needn't have. Against nine measured enthalpies of reactions among main-group gases, the bare electronic energies were off by a mean 2% (0.16 eV) in r²SCAN+rVV10, 8% in RPBE, 5% in rev-vdW-DF2 and 2% in HSE06. Against four of tungsten's fluorides, which also lack spin–orbit coupling, r²SCAN+rVV10 overbound by a mean 7% (0.9 eV). Removal energies haven't been checked against measurements, and aren't etch rates. They can jump by several eV between coverages, with how well the hole heals. Of about 1,600 whose remaining atoms another calculation also reached, a fifth were over 10% lower with the rest in its lowest known form. RPBE's removal energies can be far below the others'. In one test each on Si, TiN and HfO₂, relaxing the slabs in RPBE at its own volume raised them by 1, 5 and 19% (up to 0.65 eV), which closed under a fifth of that difference. A second search, twice as hard and from another seed, ended over 0.05 eV a cell above or below the first in 3 of 78 plain overlayers, and in 33 of 76 rebuilt layers. Those 33 differed by a median 3% of the mean reaction energy (0.04 eV), and four by over 10%. On the same structures and one k-point, VASP differed from our DFT code by a mean 0.7% in both 173 reaction energies (0.01 eV) and 100 removal energies (0.03 eV).", "doubts": ["Some of these results are doubtful; see the notes after them."], "lowest_structure_in_r²SCAN+rVV10": "The added atoms lie on the surface, and break none of its back bonds.", "reaction_energies_eV (negative is downhill)": [{"reaction": "1/2 Cl₂(g) → Cl(surface)", "mean_from_the_starting_surface": {"r²SCAN+rVV10": -2.47, "RPBE": -1.55, "rev-vdW-DF2": -2.12}, "methods_on_its_sign": "they agree", "mean_from_4_to_8_in_the_cell": {"r²SCAN+rVV10": -2.21, "RPBE": -1.29, "rev-vdW-DF2": -1.88}}, {"reaction": "Cl(g) → Cl(surface)", "mean_from_the_starting_surface": {"r²SCAN+rVV10": -3.78, "RPBE": -2.84, "rev-vdW-DF2": -3.54}, "methods_on_its_sign": "they agree"}, {"reaction": "HCl(g) → Cl(surface) + 1/2 H₂(g)", "mean_from_the_starting_surface": {"r²SCAN+rVV10": -1.51, "RPBE": -0.64, "rev-vdW-DF2": -1.26}, "methods_on_its_sign": "they agree"}], "taking_off_an_atom": {"about": "The energy to take one atom of the surface into the gas, alone or with ligands from within 5 Å. PET-MAD-S ranked up to 12 unlike atoms that have enough within that reach, mostly with only their own and the nearest others, and DFT relaxed what the easiest of those left behind. That had no further search, so each value is an upper bound on its reaction's energy in this cell. A lone atom was taken from a modified site. Bonds and moves are net changes, since a like atom can drop into the hole. Only these products were tried.", "from_this_surface": [{"leaves_as": "Rh(g)", "its_unpaired_electrons_in_r²SCAN+rVV10": 3, "energy_eV": {"r²SCAN+rVV10": 5.78, "RPBE": 4.69, "rev-vdW-DF2": 6.06}, "methods_on_the_sign": "they agree", "bonds_cut": {"Rh–Rh": 8, "Rh–Cl": 2}, "atoms_tried": 1, "largest_move_of_the_rest_Å": 0.18, "doubts": ["Some of these results are doubtful; see the notes after them."], "notes_on_the_results": {"doubts": ["It's magnetic in r²SCAN+rVV10 (7.1 μB over all atoms) but hardly or not at all in RPBE, so that may be r²SCAN's known excess of magnetism.", "In r²SCAN+rVV10 the program warned of: unconfirmed state.", "In RPBE the program warned of: unconfirmed state.", "In rev-vdW-DF2 the program warned of: unconfirmed state."]}}, {"leaves_as": "RhCl₃(g)", "its_unpaired_electrons_in_r²SCAN+rVV10": 2, "energy_eV": {"r²SCAN+rVV10": 7.08, "RPBE": 3.84, "rev-vdW-DF2": 6.41}, "methods_on_the_sign": "they agree", "bonds_cut": {"Rh–Cl": 10, "Rh–Rh": 8}, "its_ligands": "It had 2 of its 3 ligands, and took 1 from other atoms.", "atoms_tried": 1, "largest_move_of_the_rest_Å": 0.24, "doubts": ["Some of these results are doubtful; see the notes after them."], "notes_on_the_results": {"doubts": ["In r²SCAN+rVV10 the program warned of: unconfirmed nonmagnetic state."]}}], "from_the_starting_surface": [{"leaves_as": "Rh(g)", "its_unpaired_electrons_in_r²SCAN+rVV10": 3, "energy_eV": {"r²SCAN+rVV10": 6.48, "RPBE": 5.55, "rev-vdW-DF2": 6.83}, "methods_on_the_sign": "they agree", "bonds_cut": {"Rh–Rh": 8}, "atoms_tried": 1, "largest_move_of_the_rest_Å": 0.04, "doubts": ["Some of these results are doubtful; see the notes after them."], "notes_on_the_results": {"doubts": ["In r²SCAN+rVV10 the program warned of: unconfirmed nonmagnetic state."]}}]}, "the_modified_layer": {"about": "All in r²SCAN+rVV10, as means over each group. For the surface's own atoms, two numbers are the values before and after the modification. Bonds are judged by distance. A back bond joins two of the starting surface's atoms, other than H and terminal groups, and counts as broken once it's 25% longer or another atom has gone into it. ICOHP (more negative for a stronger covalent bond, and not a bond energy) and the bond order ICOBI come from our DFT code's own, still provisional projection, and compare only between bonds of the same elements. Bader's charges are left out where their basins are in doubt. Löwdin's depend on the projection, and show only trends.", "added_atoms": [{"atoms": "8 Cl, bonded to 4 Rh", "height_over_those_Å": 1.65, "Bader_charge_e": -0.43, "Löwdin_charge_e": -0.23, "Cl–Rh": {"length_Å": 2.51, "ICOHP_eV": -1.41, "ICOBI": 0.19}}], "lowest_and_highest_added_atom_over_the_starting_top_Å": [1.69, 1.69], "mean_distance_to_the_nearest_like_added_atom_Å": {"Cl": 3.79}, "the_surface's_atoms": [{"atoms": "16 Rh, bonded to 2 Cl of the added atoms", "rise_Å": 0.04, "Bader_charge_e": [-0.04, 0.18], "change_of_Löwdin_charge_e": 0.14, "size_of_the_Hirshfeld_moment_μB": [0, 0.08], "back_bonds_an_atom": {"before": 8.0, "kept": 8.0}, "kept_back_bonds": {"to": "Rh", "length_Å": [2.65, 2.666], "ICOHP_eV": [-1.33, -1.19], "ICOBI": [0.267, 0.235]}}], "broken_back_bonds_in_the_cell": 0, "the_cell's_net_and_summed_absolute_moments_μB": {"after": [7.11, 8.2], "note": "5.8 of that last sum lies on the held atoms at the slab's back, and not in the modified layer."}}, "levels_eV": {"work_function_before_and_after": {"r²SCAN+rVV10": [5.2, 4.82], "RPBE": [4.92, 4.58], "rev-vdW-DF2": [5.38, 4.89]}, "its_change": {"r²SCAN+rVV10": -0.38, "RPBE": -0.34, "rev-vdW-DF2": -0.48}}, "other_structures": {"others_that_r²SCAN+rVV10_relaxed_to_within_0.01_to_0.2_eV_a_cell": 0, "some_with_other_sites_or_bonds (which needn't be the next lowest)": [{"r²SCAN+rVV10_energy_above_this_one_eV_a_cell": 0.51, "added_atoms": "8 Cl bonded to 2 Rh. Broken bonds of the surface's own: 0."}, {"r²SCAN+rVV10_energy_above_this_one_eV_a_cell": 1.39, "added_atoms": "6 Cl bonded to 2 Rh; 2 Cl bonded to 4 Rh. Broken bonds of the surface's own: 8. New ones: 4."}]}, "structure": {"about": "Relaxed in r²SCAN+rVV10, in Cartesian Å, and without its 32 deepest atoms.", "cell": [[10.714, 0.0, 0.0], [0.0, 10.714, 0.0], [0.0, 0.0, 27.0]], "added": ["Cl 8.04 2.68 11.20", "Cl 0.00 0.00 11.20", "Cl 8.04 8.04 11.20", "Cl 0.00 5.36 11.20", "Cl 2.68 2.68 11.20", "Cl 5.36 0.00 11.20", "Cl 2.68 8.04 11.20", "Cl 5.36 5.36 11.20"], "others": ["Rh 6.70 6.70 9.55", "Rh 4.02 4.02 9.55", "Rh 6.70 1.34 9.55", "Rh 9.37 9.38 9.55", "Rh 9.37 4.02 9.55", "Rh 1.34 6.70 9.55", "Rh 1.34 1.34 9.55", "Rh 4.02 9.38 9.55", "Rh 6.70 9.37 9.55", "Rh 9.37 6.70 9.55", "Rh 9.37 1.34 9.55", "Rh 1.34 9.37 9.55", "Rh 4.02 1.34 9.55", "Rh 6.70 4.02 9.55", "Rh 1.34 4.02 9.55", "Rh 4.02 6.70 9.55", "Rh 5.36 5.36 7.75", "Rh 5.36 0.00 7.75", "Rh 8.04 8.04 7.75", "Rh 8.04 2.68 7.75", "Rh 10.71 5.36 7.75", "Rh 10.71 0.00 7.75", "Rh 2.68 8.04 7.75", "Rh 2.68 2.68 7.75", "Rh 5.36 8.04 7.64", "Rh 5.36 2.68 7.64", "Rh 8.04 5.36 7.64", "Rh 8.04 0.00 7.64", "Rh 10.71 8.04 7.64", "Rh 10.71 2.68 7.64", "Rh 2.68 5.36 7.64", "Rh 2.68 0.00 7.64", "Rh 4.02 1.34 5.78", "Rh 6.70 4.02 5.78", "Rh 6.70 6.70 5.78", "Rh 6.70 1.34 5.78", "Rh 9.37 6.70 5.78", "Rh 1.34 6.70 5.78", "Rh 1.34 9.37 5.78", "Rh 1.34 1.34 5.78", "Rh 4.02 4.02 5.78", "Rh 4.02 6.70 5.78", "Rh 4.02 9.38 5.78", "Rh 6.70 9.37 5.78", "Rh 9.37 4.02 5.78", "Rh 9.37 9.38 5.78", "Rh 9.37 1.34 5.78", "Rh 1.34 4.02 5.78"]}, "notes_on_the_results": {"doubts": ["It's magnetic in r²SCAN+rVV10 (8.2 μB over all atoms) but hardly or not at all in RPBE, so that may be r²SCAN's known excess of magnetism.", "Of the starting surface: In r²SCAN+rVV10 the program warned of: unconfirmed nonmagnetic state."]}, "run_times": ["r²SCAN+rVV10 relaxation of the starting surface in our DFT code, with other functionals' single points (80 atoms): 3,024 s on 16 vCPUs (AMD EPYC).", "r²SCAN+rVV10 relaxations of a gas in our DFT code, with other functionals' single points, 6 runs (1 to 4 atoms): 29 to 3,196 s each on 8 vCPUs (AMD EPYC, AMD EPYC 9755).", "relaxations with the treatment undone, on the learned potential PET-MAD-S (1.6): 24 s on 32 vCPUs (Intel Xeon 6975P-C).", "r²SCAN+rVV10 relaxations of the surfaces that products leave behind, in our DFT code, with other functionals' single points, 2 runs (79 to 84 atoms): 1,570 to 7,618 s each on 32 vCPUs (AMD EPYC).", "basin hopping on the learned potentials PET-MAD-XS and PET-MAD-S (1.6), 2 runs (88 atoms): 1,216 to 1,841 s each on 16 vCPUs (AMD EPYC, Intel Xeon).", "r²SCAN+rVV10 relaxations of a coverage's candidates in our DFT code, with other functionals' single points, 2 runs (88 atoms): 5,227 to 9,606 s each on 32 vCPUs (AMD EPYC).", "relaxations with a learned potential, and not DFT, 2 runs (88 atoms): 1 s each on one shared H100."]}